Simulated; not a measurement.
{"formula": "V2MoZn", "space_group": "P4/mmm", "property": "relaxed structure and formation energy", "method": {"name": "r²SCAN", "program": "dft", "known_error": "On magnetic metals in our tests, it missed measured formation enthalpies by 0.08 eV per atom and volumes by 2% on average. Its competing phases and elements may have used any of our builds. Put on one zero, their energies agreed within 0.13 meV per atom in nine of ten, but about one magnetic run in fifty ended in another state."}, "notes": ["A learned potential took the relaxation's first steps, and DFT finished it. No distortion of lower symmetry was looked for, except any that an order of spins or orbitals brings, so the crystal may be unstable against one.", "In our tests the cohesive energies of 22 transition metals missed by 0.4 eV per atom on average, and a compound carries its elements' errors in proportion.", "The states at the Fermi level are averaged over about 0.1 eV.", "The formation energy is relative to bcc V, bcc Mo and hcp Zn.", "Our list of phases has no other structure of this formula, so none was compared.", "r²SCAN can give a metal moments that are too large, or that the real one lacks, and can choose the wrong order."], "values": {"formation_energy_eV_per_atom": -0.061, "energy_above_hull_meV_per_atom": 67, "cohesive_energy_eV_per_atom": 4.17, "band_gap_eV": 0.0, "states_at_fermi_level_per_eV_per_atom": 0.33, "unenhanced_sommerfeld_coefficient_mJ_per_K2_per_mol_of_atoms": 0.78, "density_g_per_cm3": 7.72, "volume_Å3_per_atom": 14.15, "magnetic_order": "antiferromagnetic", "kind_of_order_is_decided_in_this_method": true, "net_moment_μB_per_formula_unit": 0.0, "dimensions_of_bonding": 3, "is_polar": false, "nearest_neighbours_Å": {"V–Mo": 2.61, "V–Zn": 2.67}, "neighbours": {"V": "4 Mo at 2.61 Å, 4 Zn at 2.67 Å and 6 V (1 at 2.83, 1 at 3.03 and 4 at 3.11 Å)", "Mo": "8 V at 2.61 Å, 2 Zn at 2.93 Å and 4 Mo at 3.11 Å", "Zn": "8 V at 2.67 Å, 2 Mo at 2.93 Å and 4 Zn at 3.11 Å"}, "lowest_mixture_of_other_formulas": [{"formula": "V3Mo2", "space_group": "R-3m", "share_of_atoms": 0.417, "formation_energy_eV_per_atom": -0.121, "structure_is_by_analogy": true}, {"formula": "V2Zn3", "space_group": "I4/mmm", "share_of_atoms": 0.417, "formation_energy_eV_per_atom": -0.134, "structure_is_from": "Alexandria"}, {"formula": "VMo", "space_group": "Pm-3m", "share_of_atoms": 0.167, "formation_energy_eV_per_atom": -0.13, "structure_is_from": "OQMD"}], "energy_above_that_mixture_meV_per_atom": 67}, "structure": {"cell": {"a": 3.108, "c": 5.861}, "sites": [["V", "2g", 0, 0, 0.2417], ["Mo", "1c", 0.5, 0.5, 0], ["Zn", "1d", 0.5, 0.5, 0.5]], "relaxed_in": "r²SCAN", "before_relaxation": {"source": "a calculated one from the Alexandria database", "space_group": "P4/mmm", "cell": {"a": 3.132, "c": 5.825}, "sites": [["V", "2g", 0, 0, 0.2428], ["Mo", "1c", 0.5, 0.5, 0], ["Zn", "1d", 0.5, 0.5, 0.5]]}}, "notes_on_the_results": {"notes": ["The hull is built from a list of measured and predicted phases of these elements, in the same method. Most of those were relaxed by a learned potential and then loosely by DFT, which in a few left the potential's cell as it was. Where a further search of such a phase's structure and magnetic order ended lower and lowers the hull, that result counts."]}, "run_times": {"relaxation_and_ground_state": ["The learned potential PET-OMat, first guess at the structure, which DFT may not use (4 atoms): 10 s on 4 vCPUs (AMD EPYC).", "r²SCAN single point, 15 runs: from 6 s (4 atoms, 144 k-points, spin-polarised) to 57 s (8 atoms, 288 k-points, spin-polarised, light settings) on 4 vCPUs, summing to 4.4 min.", "r²SCAN relaxation, 3 runs (4 atoms, 648 k-points): from 8 s (5 steps) to 21 s (spin-polarised, 6 steps) on 4 vCPUs (AMD EPYC), summing to 39 s.", "r²SCAN relaxation, 2 runs (4 atoms, 3,600 k-points): 13 s (6 steps) and 25 s (spin-polarised, 5 steps) on 16 vCPUs (AMD EPYC).", "r²SCAN single point with band energies (4 atoms, 3,600 k-points, bands at 337 k-points, spin-polarised): 16 s on 16 vCPUs (AMD EPYC).", "Together these used 35 vCPU-minutes."]}}